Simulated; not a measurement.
{"formula": "NbVW6", "space_group": "Cmmm", "property": "orbital make-up of the electronic states", "method": {"name": "r²SCAN, with Löwdin's projections of the states", "program": "our DFT code", "known_error": "In our tests on 61 crystals, our DFT code and VASP agreed within 0.05 eV on a centre and 1 point on a share nine times in ten, but another choice of orbitals often changes a share by 10 to 60% of itself, and typically moves a centre by 0.1 eV, or by 0.3 for an early metal's d and 0.7 for a metal's p."}, "notes": ["Our DFT code projects the states on free atoms' orbitals, made orthogonal by Löwdin's method, and our own script averages over energy, so counts and shares are approximate.", "A shell's centre is the mean energy of the middle 80% of its filled states, over all its element's atoms, and its marks are the means around their 10% and 90% points. Its count includes its share of the bonds, so a formally empty shell has one too.", "Energies are from the Fermi level, and states are counted down to −17 eV. A shell may have gaps between its marks, so its centre is a mean and needn't be a level. Weight in a distant band can pull a mark far out, and the centre too.", "Densities of states are of both spins, and are converged to about 5%, except beside narrow peaks and in dips. Those at the Fermi level are averaged over about 0.1 eV, so beside a steep edge they take in its tail.", "The rest of the states lies in shells that aren't named, such as most elements' outer s, or in no orbital, as between the atoms. Most metals' empty p shells aren't projected on, so their neighbours' counts and shares take in part of that weight.", "These states are calculated without spin–orbit coupling, which would split W 5d."], "values": {"filled_shells": {"Nb 4d": {"electrons_per_atom": 4.3, "centre_eV": -2.57, "lower_mark_eV": -4.9, "upper_mark_eV": -0.8}, "V 3d": {"electrons_per_atom": 3.9, "centre_eV": -1.76, "lower_mark_eV": -4.0, "upper_mark_eV": -0.6}, "W 5d": {"electrons_per_atom": 4.9, "centre_eV": -2.67, "lower_mark_eV": -4.8, "upper_mark_eV": -0.9}}, "states_at_the_fermi_level_per_eV_per_atom": 0.38, "mean_states_per_eV_per_atom_in_ranges_from_the_fermi_level": {"−1.5 to 0 eV": 0.95, "−0.3 to 0 eV": 0.38, "0 to 0.3 eV": 0.34, "0 to 1.5 eV": 0.53}, "shares_at_the_fermi_level_percent": {"W 5d": 54, "V 3d": 14, "Nb 4d": 9, "the rest": 24}, "states_at_the_fermi_level_per_eV_per_atom_of_its_element": {"Nb 4d": 0.26, "V 3d": 0.43, "W 5d": 0.27}}, "structure": {"cell": {"a": 6.313, "b": 8.95, "c": 4.468}, "sites": [["Nb", "2a", 0, 0, 0], ["V", "2b", 0.5, 0, 0], ["W", "4e", 0.25, 0.25, 0], ["W", "4h", 0.2547, 0, 0.5], ["W", "4j", 0, 0.2514, 0.5]], "relaxed_in": "r²SCAN", "starting_structure": "a calculated one from the Alexandria database"}, "ground_state": {"method": "r²SCAN", "program": "our DFT code", "energy_above_hull_meV_per_atom": 21, "magnetic_order": "none"}, "notes_on_the_results": {"notes": ["Within 1.5 eV of the Fermi level the density of states, per eV and atom and averaged over about 0.1 eV, is highest (1.47) at −1.45 eV. Within 1.5 eV of the Fermi level it is lowest (0.33) at +0.05 eV.", "The remaining notes are on the crystal's structure and ground state.", "Another structure of this formula, one from OQMD in space group P4/mmm, lies 9 meV per atom below the crystal."]}, "run_times": {"this_property": ["Our DFT code, r²SCAN single point with density of states (8 atoms, 392 k-points, 2,535-point k-mesh for the density of states): 50 s on 16 vCPUs (AMD EPYC)."]}}